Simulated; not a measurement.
{"formula": "V12CuGa3", "space_group": "Pmmm", "property": "plasma frequency and Fermi velocity", "method": {"name": "r²SCAN", "program": "The DFT code and BoltzTraP2 26.3.1", "known_error": "In our tests on 28 metals, its plasma frequencies missed the measured ones by 13% in the median and were mostly too high, most of all in the magnets Fe and FeSn, at 1.7 and 2.6 times the measured."}, "notes": ["BoltzTraP2 interpolated the bands from 3530 irreducible k-points. The sums over the Fermi surface are at 300 K, without spin–orbit coupling, averaged over magnetic domains. The plasma frequency is Drude's, unscreened. All electrons are taken to have one mean free path λ, which isn't calculated. Correlations that make electrons heavier are left out.", "These are the figures of the magnetic order that is given, and can change much with that order.", "The remaining notes are on the crystal's structure and ground state.", "r²SCAN can give a metal moments that are too large, or that the real one lacks, and can choose the wrong order."], "caution": "The crystal's structure or ground state is in some doubt; see the notes after the results.", "values": {"plasma_frequency_eV": 1.76, "rms_fermi_velocity_1e5_m_per_s": 1.27, "resistivity_times_mean_free_path_1e-16_ohm_m2": 22.7, "lowest_plasma_frequency_eV": 1.69, "highest_plasma_frequency_eV": 1.81, "resistivity_times_mean_free_path_along_best_axis_1e-16_ohm_m2": 22.2, "resistivity_times_mean_free_path_along_worst_axis_1e-16_ohm_m2": 23.4}, "structure": {"cell": {"a": 4.772, "b": 4.777, "c": 9.574}, "sites": [["V", "2m", 0, 0.2537, 0], ["V", "2n", 0, 0.2486, 0.5], ["V", "2s", 0.5, 0, 0.1209], ["V", "2s", 0.5, 0, 0.3721], ["V", "4x", 0.2517, 0.5, 0.2472], ["Cu", "1f", 0.5, 0.5, 0], ["Ga", "1h", 0.5, 0.5, 0.5], ["Ga", "2q", 0, 0, 0.25]], "relaxed_in": "r²SCAN", "starting_structure": "a calculated one from the Alexandria database"}, "ground_state": {"method": "r²SCAN", "program": "dft", "energy_above_hull_meV_per_atom": 36, "magnetic_order": "antiferromagnetic"}, "notes_on_the_results": {"notes": ["The plasma frequency is 1.81 eV along a, 1.77 along b and 1.69 along c, with a root mean square of 1.76. On their own k-mesh, these sums have 1.00 states per eV and atom at the Fermi level.", "The resistivity times λ is 22.2 × 10⁻¹⁶ Ω m² along b, 22.5 along a and 23.4 along c, with a harmonic mean of 22.7.", "The remaining notes are on the crystal's structure and ground state.", "In its magnetic order, a distortion shifts atoms by up to 0.07 Å, which is averaged out in the structure that is given."]}, "run_times": {"this_property": ["r²SCAN single point with band energies, 16 runs (16 atoms, 448 k-points, spin-polarised): from 2.5 min (bands at 441 k-points) to 3.8 min (bands at 442 k-points) on 16 vCPUs (AMD EPYC), summing to 55 min.", "BoltzTraP2, band interpolation and Boltzmann transport, 3 runs (16 atoms, 24 bands): from 6 s (162 irreducible k-points) to 11 s (1,282 irreducible k-points) on 4 vCPUs (Intel Xeon), summing to 23 s.", "BoltzTraP2, band interpolation and Boltzmann transport (16 atoms, 24 bands, 3,530 irreducible k-points): 96 s on 32 vCPUs (AMD EPYC).", "Together these used 16 vCPU-hours."]}}